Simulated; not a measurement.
{"formula": "C", "crystal": "diamond", "space_group": "Fd-3m", "property": "how much a point defect lowers the lattice thermal conductivity", "of": {"defect": "Ba on C's site", "site": "8a (0.125, 0.125, 0.125)", "charge": -2, "unpaired_electrons": 0, "guest's_distance_from_that_site_in_r²SCAN_Å": 0.0, "masses_amu": {"Ba": 137.3, "C": 12.0}, "1e20_per_cm3_as_percent_of_the_atoms": 0.056}, "series": ["Defects on C's site in diamond, at a charge of −2, as scatterers of heat", "Ba on C's site in diamond, at each charge, as a scatterer of heat", "Ba on C's site in different crystals, at a charge of −2, as a scatterer of heat"], "method": {"programs": "VASP 6.6.1 for the forces, phono3py 4.13 for three-phonon scattering and the Boltzmann equation, FourPhonon 1.3 for four-phonon scattering, and our own scripts for the sum over the three lowest branches, isotope scattering (by Tamura's formula), relaxations, force constants and T-matrix", "steps": ["The defect's spin and starting structure were taken from a separate search of ours in VASP, among several structures. By that search's energies in r²SCAN, set against HSE06's band edges, this is its stable charge for Fermi levels from 4.19 to 5.3 eV above the valence-band top, in a gap of 5.3 eV.", "It was relaxed in r²SCAN in supercells of 64 and 216 sites, and from r²SCAN's structure in HSE06 and in PBEsol in 64, each at that method's own lattice constants, in a uniform background charge. Since one k-point can distort a defect in the small supercell, r²SCAN relaxed it there with 4 symmetric ones, and the force that one alone then leaves was taken out of the other two methods' relaxations. Its distances and stretching constants are given for the large supercell in r²SCAN, and for the small one in the other two.", "In each of those, force constants were calculated for the guest and its first neighbours, and for any far-moved or spin-bearing atoms and their neighbours, by moves of ±0.02 Å, with symmetry used for equivalent atoms. HSE06 and PBEsol take the change from the small supercell to the large one from r²SCAN. Further out, to about 7 Å, the change in the force constants comes from the defect's strain and the pure crystal's third-order constants.", "Each phonon's rate of scattering is the T-matrix's, which holds to all orders for one defect in an endless crystal (after Mingo and others, 2010). It's averaged over the defect's orientations, multiplied by the concentration, and added to the phonon's other rates. A rate that is given for a frequency is a weighted mean over the phonons within about 12% of it, each scaled to it as the fourth power (or within about 20% and as the square, for the pure crystal's). So near a sharp resonance it can be far from the rate at that very frequency. Mass and bonds interfere, so their separate parts don't add up to the whole. A resonance here is a frequency at which one scattering channel's phase shift rises through an odd multiple of π/2, where that channel scatters as strongly as it can. It may be sharp or very broad, and is counted only if the shift goes on by at least 0.1π before it falls back. The shifts are found with the crystal's spectrum smoothed over about 0.2% of its highest frequency, so a resonance that needs a sharper feature of that spectrum, such as a flat band's edge, isn't counted. In 200 tests on coarser grids of frequencies and wavevectors, 96% gave the same result within 3%. In the others the lowest resonance moved by up to 60%, or was found on only one grid.", "The pure crystal was relaxed in each method, at 0 K and with no thermal expansion. HSE06's was relaxed in r²SCAN with the hybrid's change in the forces and stress added, as found in a supercell of 64 atoms.", "Its harmonic force constants come from moving each atom by ±0.02 Å, in r²SCAN in a supercell of 216 atoms. HSE06's and PBEsol's are those, plus the method's own difference from r²SCAN in 64 atoms. Each supercell has one k-point, away from Γ, and a cutoff of 420 eV.", "Its third- and fourth-order constants were fitted to the forces in small, randomly shaken supercells, in r²SCAN and in PBEsol. HSE06 has no fit of its own. It takes r²SCAN's, with the third order multiplied by 1.06, the ratio of the two methods' cubic forces in one shaken supercell.", "The conductivity is the lattice's alone, with three-phonon, four-phonon and natural isotope scattering, and is a mean over directions unless one is named. Relaxation times were summed over a mesh of 29,791 wavevectors, except in the three lowest branches, which our own script summed over 6,000 distinct ones that crowd towards Γ. There the three- and four-phonon rates are interpolated, with the three-phonon ones near Γ calculated on meshes two and four times as fine. For longer waves than were calculated, both are taken to fall as the square of the frequency. What the full solution of the Boltzmann equation adds to the relaxation times' result was taken from a mesh of 9,261 wavevectors, and the tunnelling between branches was added."], "known_error": "This method missed our pass mark against measurements at 300 K. For 11 impurities that give few free carriers, r²SCAN's added thermal resistivity is typically off by a factor of 1.6, either way, where the mark was 1.5. The worst three are off by 2.5 to 3, and the conductivity itself typically by 22%. Of 21 pairs of their samples that differ clearly, 15 are in the right order. A twelfth impurity gave no result. It's much worse for dopants that give free carriers. For five in Si, 3C-SiC and GaN, the measured added resistivity is typically four times r²SCAN's, and can be far more, probably because the carriers' own scattering is left out. So these values aren't those of a crystal with that many free carriers. The change in the force constants is cut off beyond the nearest atoms, in every method alike. Against r²SCAN's own forces for a frozen sound wave, on ten dopants, that put the bonds' part of the scattering off by about 10% in the middle of the acoustic band, and by a typical factor of 1.5 (2.7 at worst) at the lowest frequencies tested, either way. Against published calculations of 12 defects, r²SCAN's added resistivity is within 40% for nine. For three shallow dopants it's about two to four times smaller than theirs, which we haven't explained."}, "results": {"r²SCAN": {"mean_conductivity_at_300_K_without_free_carriers_W_per_m_K": {"pure": 2250, "1e17 per cm³": 2220, "1e18 per cm³": 2040, "1e19 per cm³": 1290, "1e20 per cm³": 370, "1e21 per cm³": 83.8}, "defects_per_cm3_that_lower_it_by": {"a tenth": 1.1e+18, "half": 1.4e+19}, "with_1e20_defects_per_cm3": {"fall_at_300_K_percent": 84, "added_thermal_resistivity_at_300_K_m_K_per_kW": 2.3, "conductivity_at_300_K_with_part_of_the_scattering_W_per_m_K": {"the change of mass alone": 503, "the change of the bonds alone": 501}, "other_conductivities_W_per_m_K": {"at 200 K": {"pure": 4770, "with_defects": 463}, "at 400 K": {"pure": 1540, "with_defects": 350}, "at 600 K": {"pure": 964, "with_defects": 321}, "with boundaries that limit free paths to 20 nm, at 300 K": {"pure": 77.9, "with_defects": 57.1}, "with boundaries that limit free paths to 100 nm, at 300 K": {"pure": 314, "with_defects": 141}, "with boundaries that limit free paths to 1000 nm, at 300 K": {"pure": 1220, "with_defects": 243}}, "below_which_half_of_the_heat_is_carried_by_relaxation_times_at_300_K": {"frequency_THz": {"pure": 14}, "free_path_nm": {"pure": 500}}, "mean_scattering_rates_of_phonons_at_300_K_per_ns": {"4 THz": {"by_the_defects": 98, "by_their_mass_alone": 9.7, "by_their_bonds_alone": 1.4, "in_the_pure_crystal": 4.3}, "6 THz": {"by_the_defects": 130, "by_their_mass_alone": 270, "by_their_bonds_alone": 8.8, "in_the_pure_crystal": 8.7}, "8 THz": {"by_the_defects": 53, "by_their_mass_alone": 640, "by_their_bonds_alone": 42, "in_the_pure_crystal": 13}, "12 THz": {"by_the_defects": 69, "by_their_mass_alone": 92, "by_their_bonds_alone": 380, "in_the_pure_crystal": 19}, "16 THz": {"by_the_defects": 140, "by_their_mass_alone": 58, "by_their_bonds_alone": 190, "in_the_pure_crystal": 21}, "24 THz": {"by_the_defects": 190, "by_their_mass_alone": 76, "by_their_bonds_alone": 180, "in_the_pure_crystal": 40}}}, "lowest_resonance": {"frequency_THz": 4.7}, "the_guest's_neighbours": [{"to": "4 C", "distance_Å": 2.11, "stretching_constant_eV_per_Å2": 19.7}], "C's_neighbours_in_the_pure_crystal": [{"to": "4 C", "distance_Å": 1.54, "stretching_constant_eV_per_Å2": 13.8}], "principal_stiffnesses_against_moving_that_atom_alone_eV_per_Å2": {"Ba": [35.9, 35.9, 35.9], "C in the pure crystal": [46.2, 46.2, 46.2]}}, "HSE06": {"mean_conductivity_at_300_K_without_free_carriers_W_per_m_K": {"pure": 2510, "1e17 per cm³": 2470, "1e18 per cm³": 2260, "1e19 per cm³": 1440, "1e20 per cm³": 416, "1e21 per cm³": 92.3}, "defects_per_cm3_that_lower_it_by": {"a tenth": 1e+18, "half": 1.4e+19}, "with_1e20_defects_per_cm3": {"fall_at_300_K_percent": 83, "added_thermal_resistivity_at_300_K_m_K_per_kW": 2.0, "conductivity_at_300_K_with_part_of_the_scattering_W_per_m_K": {"the change of mass alone": 532, "the change of the bonds alone": 581}, "other_conductivities_W_per_m_K": {"at 200 K": {"pure": 5440, "with_defects": 512}, "at 400 K": {"pure": 1700, "with_defects": 396}, "at 600 K": {"pure": 1060, "with_defects": 365}, "with boundaries that limit free paths to 20 nm, at 300 K": {"pure": 79.3, "with_defects": 59.6}, "with boundaries that limit free paths to 100 nm, at 300 K": {"pure": 323, "with_defects": 152}, "with boundaries that limit free paths to 1000 nm, at 300 K": {"pure": 1300, "with_defects": 270}}, "below_which_half_of_the_heat_is_carried_by_relaxation_times_at_300_K": {"frequency_THz": {"pure": 14}, "free_path_nm": {"pure": 580}}, "mean_scattering_rates_of_phonons_at_300_K_per_ns": {"4 THz": {"by_the_defects": 82, "by_their_mass_alone": 8.9, "by_their_bonds_alone": 1.2, "in_the_pure_crystal": 3.3}, "6 THz": {"by_the_defects": 140, "by_their_mass_alone": 220, "by_their_bonds_alone": 7.6, "in_the_pure_crystal": 6.9}, "8 THz": {"by_the_defects": 51, "by_their_mass_alone": 740, "by_their_bonds_alone": 36, "in_the_pure_crystal": 11}, "12 THz": {"by_the_defects": 62, "by_their_mass_alone": 97, "by_their_bonds_alone": 370, "in_the_pure_crystal": 17}, "16 THz": {"by_the_defects": 130, "by_their_mass_alone": 59, "by_their_bonds_alone": 180, "in_the_pure_crystal": 19}, "24 THz": {"by_the_defects": 170, "by_their_mass_alone": 75, "by_their_bonds_alone": 160, "in_the_pure_crystal": 38}}}, "lowest_resonance": {"frequency_THz": 4.8}, "the_guest's_neighbours": [{"to": "4 C", "distance_Å": 2.08, "stretching_constant_eV_per_Å2": 21.1}], "C's_neighbours_in_the_pure_crystal": [{"to": "4 C", "distance_Å": 1.53, "stretching_constant_eV_per_Å2": 15.6}], "principal_stiffnesses_against_moving_that_atom_alone_eV_per_Å2": {"Ba": [36.3, 36.3, 36.3], "C in the pure crystal": [48.9, 48.9, 48.9]}}, "PBEsol": {"mean_conductivity_at_300_K_without_free_carriers_W_per_m_K": {"pure": 2220, "1e17 per cm³": 2190, "1e18 per cm³": 2010, "1e19 per cm³": 1300, "1e20 per cm³": 378, "1e21 per cm³": 83.7}, "defects_per_cm3_that_lower_it_by": {"a tenth": 1.1e+18, "half": 1.5e+19}, "with_1e20_defects_per_cm3": {"fall_at_300_K_percent": 83, "added_thermal_resistivity_at_300_K_m_K_per_kW": 2.2, "conductivity_at_300_K_with_part_of_the_scattering_W_per_m_K": {"the change of mass alone": 502, "the change of the bonds alone": 502}, "other_conductivities_W_per_m_K": {"at 200 K": {"pure": 4770, "with_defects": 469}, "at 400 K": {"pure": 1510, "with_defects": 359}, "at 600 K": {"pure": 934, "with_defects": 326}, "with boundaries that limit free paths to 20 nm, at 300 K": {"pure": 79.5, "with_defects": 58.8}, "with boundaries that limit free paths to 100 nm, at 300 K": {"pure": 319, "with_defects": 146}, "with boundaries that limit free paths to 1000 nm, at 300 K": {"pure": 1210, "with_defects": 253}}, "below_which_half_of_the_heat_is_carried_by_relaxation_times_at_300_K": {"frequency_THz": {"pure": 14}, "free_path_nm": {"pure": 490}}, "mean_scattering_rates_of_phonons_at_300_K_per_ns": {"4 THz": {"by_the_defects": 220, "by_their_mass_alone": 11, "by_their_bonds_alone": 1.6, "in_the_pure_crystal": 4.1}, "6 THz": {"by_the_defects": 93, "by_their_mass_alone": 340, "by_their_bonds_alone": 11, "in_the_pure_crystal": 8.2}, "8 THz": {"by_the_defects": 48, "by_their_mass_alone": 530, "by_their_bonds_alone": 55, "in_the_pure_crystal": 13}, "12 THz": {"by_the_defects": 68, "by_their_mass_alone": 86, "by_their_bonds_alone": 370, "in_the_pure_crystal": 19}, "16 THz": {"by_the_defects": 150, "by_their_mass_alone": 57, "by_their_bonds_alone": 180, "in_the_pure_crystal": 22}, "24 THz": {"by_the_defects": 180, "by_their_mass_alone": 80, "by_their_bonds_alone": 160, "in_the_pure_crystal": 42}}}, "lowest_resonance": {"frequency_THz": 4.5}, "the_guest's_neighbours": [{"to": "4 C", "distance_Å": 2.09, "stretching_constant_eV_per_Å2": 20.3}], "C's_neighbours_in_the_pure_crystal": [{"to": "4 C", "distance_Å": 1.54, "stretching_constant_eV_per_Å2": 14.2}], "principal_stiffnesses_against_moving_that_atom_alone_eV_per_Å2": {"Ba": [34.2, 34.2, 34.2], "C in the pure crystal": [45.1, 45.1, 45.1]}}}, "agreement": "At 300 K, 1e20 of these defects per cm³ lower the mean conductivity by 84% in r²SCAN, 83% in HSE06 and 83% in PBEsol. So the methods agree closely on the added resistivity, whose largest value is 1.12 times the smallest. Beside that of the C that it replaces, the guest's mean stiffness is 22% lower in r²SCAN, 26% lower in HSE06 and 24% lower in PBEsol. In every method the changes of mass and of the bonds scatter about equally. The lowest resonance is at 4.7 THz in r²SCAN, 4.8 THz in HSE06 and 4.5 THz in PBEsol.", "structure": {"host": {"cell_in_Å": {"r²SCAN": {"a": 3.561}, "HSE06": {"a": 3.543}, "PBEsol": {"a": 3.555}}, "sites_in_r²SCAN": [["C", "8a", 0.125, 0.125, 0.125]], "origin_choice": 2, "starting_structure": "a measured one from the Crystallography Open Database"}, "the_guest's_place_in_r²SCAN_as_fractions_of_the_cell": [0.125, 0.125, 0.125], "nearby_atoms_in_r²SCAN_in_Å_from_the_guest_with_x_along_a_and_y_in_the_plane_of_a_and_b": [["Ba", 0.0, 0.0, 0.0], ["C", 1.22, -1.22, 1.22], ["C", 1.22, 1.22, -1.22], ["C", -1.22, 1.22, 1.22], ["C", -1.22, -1.22, -1.22], ["C", -0.05, 1.85, 1.85], ["C", -0.05, -1.85, -1.85], ["C", -1.85, -1.85, -0.05], ["C", -1.85, 0.05, 1.85], ["C", 1.85, 1.85, -0.05], ["C", 1.85, 0.05, -1.85], ["C", 0.05, 1.85, -1.85], ["C", -1.85, -0.05, -1.85], ["C", -1.85, 1.85, 0.05], ["C", 0.05, -1.85, 1.85], ["C", 1.85, -1.85, 0.05], ["C", 1.85, -0.05, 1.85]]}, "notes": {"on all the methods": ["These values are for this defect alone, spread at random, with no clusters or precipitates. The higher concentrations may be far more than the crystal can dissolve.", "A charged defect comes with free carriers or with other defects that balance its charge, and their own scattering is left out, as is any heat that carriers conduct. For a shallow dopant, the free carriers can scatter more than the dopant does.", "Spin–orbit coupling is left out.", "In r²SCAN, the added resistivity at 1e20 per cm³ changes by 1.2% without the finest mesh of wavevectors, by relaxation times.", "In the small supercell, one k-point leaves a force of up to 0.81 eV/Å in r²SCAN on the structure that was relaxed with several. So the defect feels its periodic images strongly there, and the other methods' differences from r²SCAN are less sure.", "The pure crystal's own force constants and scattering rates were calculated once beforehand, in 65 core-hours, which the runs below leave out.", "VASP prints its BRMIX warning once in a charged cell's first, rough run, since that starts from neutral atoms' density. That one is harmless."], "on r²SCAN": ["Left free, it lost some of the symmetry of r²SCAN's structure in the small supercell, but gained only 2 meV by that. The single k-point lacks that symmetry too and is the likely cause, so it was relaxed again with the symmetry held, and that is the structure used."]}, "run_times": ["r²SCAN relaxation in VASP (64 atoms): 230 s on 32 vCPUs (AMD EPYC).", "r²SCAN relaxation in VASP, 3 runs (64 to 216 atoms): 30 to 785 s each on 16 vCPUs (Intel Xeon).", "r²SCAN force constants in VASP, 3 runs (64 to 216 atoms): 402 to 1,573 s each on 16 vCPUs (AMD EPYC, Intel Xeon).", "the change in the force constants, and the supercell's stability, 4 runs: 1 to 2 s each on 4 vCPUs (AMD EPYC, Intel Xeon).", "the T-matrix, and the Boltzmann equation in phono3py, 3 runs: 257 to 394 s each on 16 vCPUs (AMD EPYC).", "the scattering's phase shifts, for any resonances, 3 runs: 102 to 129 s each on 16 vCPUs (Intel Xeon).", "HSE06 relaxation in VASP (64 atoms): 206 s on 16 vCPUs (AMD EPYC).", "HSE06 force constants in VASP (64 atoms): 811 s on 16 vCPUs (Intel Xeon).", "PBEsol relaxation in VASP (64 atoms): 38 s on 16 vCPUs (AMD EPYC).", "PBEsol force constants in VASP (64 atoms): 173 s on 16 vCPUs (AMD EPYC)."]}